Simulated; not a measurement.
{"formula": "Sr2Pd7In12", "space_group": "P-6", "property": "orbital make-up of the electronic states", "method": {"name": "r²SCAN, with Löwdin's projections of the states", "program": "our DFT code", "known_error": "In our tests on 61 crystals, our DFT code and VASP agreed within 0.05 eV on a centre and 1 point on a share nine times in ten, but another choice of orbitals often changes a share by 10 to 60% of itself, and typically moves a centre by 0.1 eV, or by 0.3 for an early metal's d and 0.7 for a metal's p."}, "notes": ["Our DFT code projects the states on free atoms' orbitals, made orthogonal by Löwdin's method, and our own script averages over energy, so counts and shares are approximate.", "A shell's centre is the mean energy of the middle 80% of its filled states, over all its element's atoms, and its marks are the means around their 10% and 90% points. Its count includes its share of the bonds, so a formally empty shell has one too.", "Energies are from the Fermi level, and states are counted down to −12 eV, or −17 for In 5s and In 5p. A shell may have gaps between its marks, so its centre is a mean and needn't be a level. Weight in a distant band can pull a mark far out, and the centre too.", "Densities of states are of both spins, and are converged to about 5%, except beside narrow peaks and in dips. Those at the Fermi level are averaged over about 0.1 eV, so beside a steep edge they take in its tail.", "The rest of the states lies in shells that aren't named, such as most elements' outer s, or in no orbital, as between the atoms. Most metals' empty p shells aren't projected on, so their neighbours' counts and shares take in part of that weight.", "The empty d shell of Sr is projected on for the shares, and not for the counts.", "The d shell of Sr is wide enough to take in part of the neighbours' states, so its weight at the Fermi level can be too high.", "These states are calculated without spin–orbit coupling, which would split In 5p."], "values": {"filled_shells": {"Pd 4d": {"electrons_per_atom": 9.4, "centre_eV": -3.24, "lower_mark_eV": -4.5, "upper_mark_eV": -2.1}, "In 5s": {"electrons_per_atom": 1.1, "centre_eV": -5.75, "lower_mark_eV": -8.6, "upper_mark_eV": -1.4}, "In 5p": {"electrons_per_atom": 2.1, "centre_eV": -3.21, "lower_mark_eV": -7.3, "upper_mark_eV": -0.5}}, "states_at_the_fermi_level_per_eV_per_atom": 0.35, "mean_states_per_eV_per_atom_in_ranges_from_the_fermi_level": {"−1.5 to 0 eV": 0.41, "−0.3 to 0 eV": 0.37, "0 to 0.3 eV": 0.29, "0 to 1.5 eV": 0.32}, "shares_at_the_fermi_level_percent": {"In 5p": 60, "Pd 4d": 17, "Sr 4d": 9, "In 5s": 8, "the rest": 6}, "states_at_the_fermi_level_per_eV_per_atom_of_its_element": {"Sr 4d": 0.32, "Pd 4d": 0.17, "In 5s": 0.052, "In 5p": 0.37}}, "structure": {"cell": {"a": 10.865, "c": 4.438}, "sites": [["Sr", "1a", 0, 0, 0], ["Sr", "1d", "1/3", "2/3", 0.5], ["Pd", "1e", "2/3", "1/3", 0], ["Pd", "3j", 0.0279, 0.4542, 0], ["Pd", "3k", 0.2485, 0.235, 0.5], ["In", "3j", 0.1436, 0.7458, 0], ["In", "3j", 0.3749, 0.1954, 0], ["In", "3k", 0.0257, 0.2801, 0.5], ["In", "3k", 0.5435, 0.4195, 0.5]], "relaxed_in": "r²SCAN", "starting_structure": "a calculated one from the Alexandria database"}, "ground_state": {"method": "r²SCAN", "program": "our DFT code", "energy_above_hull_meV_per_atom": 32, "magnetic_order": "none"}, "notes_on_the_results": {"notes": ["Within 1.5 eV of the Fermi level the density of states, per eV and atom and averaged over about 0.1 eV, is highest (0.49) at −1.45 eV. Within 1.5 eV of the Fermi level it is lowest (0.24) at +0.30 eV."]}, "run_times": {"this_property": ["Our DFT code, r²SCAN single point with density of states, 2 runs (21 atoms, 128 k-points, 735-point k-mesh for the density of states): 2.4 to 2.9 min each on 16 vCPUs (Intel Xeon).", "Of these, the runs added for the analysis of the shells (methods run: r²SCAN) used 46 vCPU-minutes.", "Of these, the runs added for the analysis of the Fermi level (methods run: r²SCAN) used 38 vCPU-minutes.", "A calculation may also rest on runs that weren't added for it."]}}